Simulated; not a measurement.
{"formula": "GaAl3N4", "space_group": "Pm", "property": "self-trapping of a carrier as a small polaron", "of": {"carrier": "hole"}, "method": {"name": "r²SCAN supercell at one k-point, searched from several distortions in PBEsol, with the carrier's self-interaction avoided by taking its energy from an orbital of the distorted, neutral cell and its forces from a run with a twentieth of it, and corrected for the cell's size", "program": "VASP 6.6.1, with our DFT code for the permittivities, and pydefect 0.10.1 for the correction", "known_error": "In 34 cases in oxides and halides, of which only three were free holes, it agreed with measurement on whether a carrier traps itself."}, "notes": ["A starting distortion around a single atom was calculated for N, and for no other element. A lower state may have been missed, since the starting structures covered three of the four sites of N.", "Only a few of the crystal's bonds and sites were distorted, so a trap elsewhere isn't ruled out.", "The remaining notes are on the crystal's structure and ground state.", "The gap in r²SCAN is typically 20 to 30% too narrow, by our tests."], "caution": "Some of these results are doubtful; see the notes after them.", "values": {"trapping_energy_eV": 0.0}, "structure": {"cell": {"a": 5.038, "b": 3.125, "c": 5.411, "beta": 90.04}, "sites": [["Ga", "1a", 0, 0, 0], ["Al", "1a", 0.4985, 0, 0.3346], ["Al", "1b", 0.4988, 0.5, 0.8313], ["Al", "1b", 0.9992, 0.5, 0.4989], ["N", "1a", 0.3888, 0, 0.9999], ["N", "1a", 0.8761, 0, 0.3403], ["N", "1b", 0.3768, 0.5, 0.4991], ["N", "1b", 0.8741, 0.5, 0.8255]], "relaxed_in": "r²SCAN", "starting_structure": "a calculated one from the Materials Project"}, "ground_state": {"method": "r²SCAN", "program": "our DFT code", "energy_above_hull_meV_per_atom": 4, "magnetic_order": "none"}, "notes_on_the_results": {"notes": ["The supercell has 64 atoms, and its images lie 9.7 Å apart. In that cell, at one mean-value k-point, away from Γ, VASP relaxed three starting distortions with PBEsol, and then with r²SCAN the lowest that stayed localised and the likeliest that didn't. In r²SCAN, at that k-point, the undistorted cell's highest filled orbital is 83% on N and 15% on Ga, counting only what lies within spheres about the atoms.", "No self-trapped hole was found. Held on a single N (one with 3 Al and 1 Ga neighbours), it costs 0.20 eV more than a free hole at the valence-band top, and is on the verge of spreading out. So the trapping energy is given as 0. A large polaron, wider than the cell, isn't ruled out.", "Another form of this crystal is 3 meV per atom lower, so this one may be unstable to a distortion that this supercell can't hold."]}, "run_times": {"this_property": ["Our DFT code, r²SCAN single point (8 atoms, 108 k-points): 5 s on 4 vCPUs (AMD EPYC 9R45).", "Our DFT code, r²SCAN DFPT Γ-point phonons, permittivity and Born charges with their ground state (8 atoms, 108 k-points, further k-points of its own for the field's response): 11 s on 16 vCPUs (Intel Xeon).", "pydefect, finite-size charge corrections, 5 runs: 2 s each on 4 vCPUs (Intel Xeon), summing to 10 s."]}}